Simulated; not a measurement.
{"formula": "NaAl(CO3)(OH)2", "space_group": "Imma", "property": "orbital make-up of the electronic states", "method": {"name": "r²SCAN, with Löwdin's projections of the states", "program": "our DFT code", "known_error": "In our tests on 61 crystals, our DFT code and VASP agreed within 0.05 eV on a centre and 1 point on a share nine times in ten, but another choice of orbitals often changes a share by 10 to 60% of itself, and typically moves a centre by 0.1 eV, or by 0.3 for an early metal's d and 0.7 for a metal's p."}, "notes": ["Our DFT code projects the states on free atoms' orbitals, made orthogonal by Löwdin's method, and our own script averages over energy, so counts and shares are approximate.", "A shell's centre is the mean energy of the middle 80% of its filled states, over all its element's atoms, and its marks are the means around their 10% and 90% points. Its count includes its share of the bonds, so a formally empty shell has one too.", "What a shell has below the lowest energy that is counted, as in the 2s bands of N, O and F, is left out, so its count can be short.", "Energies are from the valence-band top, and states are counted down to −12 eV. A shell may have gaps between its marks, so its centre is a mean and needn't be a level. Weight in a distant band can pull a mark far out, and the centre too.", "The shares of the highest filled and the lowest empty state are means over any states that are degenerate with them. Those within 0.3 eV can differ, since a flatter band nearby can outweigh that state.", "The remaining notes are on the crystal's structure and ground state.", "The gap in r²SCAN is typically 20 to 30% too narrow, by our tests."], "caution": "Some of these results are doubtful; see the notes after them.", "values": {"filled_shells": {"Al 3p": {"electrons_per_atom": 0.7, "centre_eV": -4.94, "lower_mark_eV": -8.2, "upper_mark_eV": -2.1}, "H 1s": {"electrons_per_atom": 0.3, "centre_eV": -6.32, "lower_mark_eV": -8.3, "upper_mark_eV": -4.4}, "C 2p": {"electrons_per_atom": 1.4, "centre_eV": -5.79, "lower_mark_eV": -7.1, "upper_mark_eV": -4.3}, "O 2p": {"electrons_per_atom": 5.0, "centre_eV": -3.05, "lower_mark_eV": -7.2, "upper_mark_eV": -0.6}}, "shares_within_0.3_eV_of_the_valence_band_top_percent": {"O 2p": 97, "Al 3p": 1, "the rest": 2}, "shares_within_0.3_eV_of_the_conduction_band_bottom_percent": {"C 2p": 17, "O 2p": 11, "H 1s": 6, "Al 3p": 3, "the rest": 63}, "shares_of_the_highest_filled_state_percent": {"O 2p": 98, "the rest": 1}, "shares_of_the_lowest_empty_state_percent": {"H 1s": 6, "the rest": 93}}, "structure": {"cell": {"a": 5.578, "b": 6.729, "c": 10.381}, "sites": [["Na", "4a", 0, 0, 0], ["Al", "4c", 0.25, 0.25, 0.25], ["H", "8h", 0, 0.0503, 0.72], ["C", "4e", 0, 0.25, 0.4982], ["O", "4e", 0, 0.25, 0.6192], ["O", "8h", 0, 0.0676, 0.2246], ["O", "8i", 0.2018, 0.25, 0.4351]], "relaxed_in": "r²SCAN", "starting_structure": "a measured one from the Crystallography Open Database"}, "ground_state": {"method": "r²SCAN", "program": "our DFT code", "energy_above_hull_meV_per_atom": 0, "magnetic_order": "none"}, "notes_on_the_results": {"notes": ["The rest of the states lies in shells that aren't named, such as most elements' outer s, or in no orbital, as between the atoms. At the conduction-band bottom it is so large that the named shells are a poor description. Most metals' empty p shells aren't projected on, so their neighbours' counts and shares take in part of that weight."]}, "run_times": {"this_property": ["Our DFT code, r²SCAN single point with density of states (20 atoms, 5×5×5 k-mesh, 11×11×11 k-mesh for the density of states): 14 s on 16 vCPUs (AMD EPYC)."]}}